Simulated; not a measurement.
{"formula": "CrNiSb2", "space_group": "P-3m1", "property": "plasma frequency and Fermi velocity", "method": {"name": "r²SCAN", "program": "The DFT code and BoltzTraP2 26.3.1", "known_error": "In our tests on 28 metals, its plasma frequencies missed the measured ones by 13% in the median and were mostly too high, most of all in the magnets Fe and FeSn, at 1.7 and 2.6 times the measured."}, "notes": ["BoltzTraP2 interpolated the bands from 424 irreducible k-points. The sums over the Fermi surface are at 300 K, without spin–orbit coupling. The plasma frequency is Drude's, unscreened. All electrons are taken to have one mean free path λ, which isn't calculated. Correlations that make electrons heavier are left out.", "These are the figures of the magnetic order that is given, and can change much with that order.", "The remaining notes are on the crystal's structure and ground state.", "r²SCAN puts the magnetic metals Cr, Fe and Co too low in energy beside many of their compounds, so one that has been made can seem unstable, most of all where that element is among its competing phases.", "r²SCAN can give a metal moments that are too large, or that the real one lacks, and can choose the wrong order."], "structure": {"cell": {"a": 4.026, "c": 5.478}, "sites": [["Cr", "1a", 0, 0, 0], ["Ni", "1b", 0, 0, 0.5], ["Sb", "2d", "1/3", "2/3", 0.2815]], "relaxed_in": "r²SCAN", "starting_structure": "a calculated one from the Alexandria database"}, "values": {"plasma_frequency_eV": 3.66, "rms_fermi_velocity_1e5_m_per_s": 4.79, "resistivity_times_mean_free_path_1e-16_ohm_m2": 18.8, "lowest_plasma_frequency_eV": 2.73, "highest_plasma_frequency_eV": 4.04, "resistivity_times_mean_free_path_along_best_axis_1e-16_ohm_m2": 15.9, "resistivity_times_mean_free_path_along_worst_axis_1e-16_ohm_m2": 29.0}, "ground_state": {"method": "r²SCAN", "program": "dft", "energy_above_hull_meV_per_atom": 44, "magnetic_order": "antiferromagnetic"}, "notes_on_the_results": {"notes": ["The plasma frequency is 4.04 eV in the ab plane and 2.73 along c, with a root mean square of 3.66. On their own k-mesh, these sums have 0.43 states per eV and atom at the Fermi level.", "The resistivity times λ is 15.9 × 10⁻¹⁶ Ω m² in the ab plane and 29.0 along c, with a harmonic mean of 18.8."]}, "run_times": {"this_property": ["r²SCAN single point with band energies, 5 runs (8 atoms, 1,734 k-points, spin-polarised): from 15 s (bands at 69 k-points) to 60 s (bands at 424 k-points) on 16 vCPUs, summing to 3.1 min.", "BoltzTraP2, band interpolation and Boltzmann transport, 3 runs (8 atoms, 16 bands): from 11 s (69 irreducible k-points) to 11 s (424 irreducible k-points) on 4 vCPUs (AMD EPYC), summing to 33 s.", "Together these used 52 vCPU-minutes."]}}